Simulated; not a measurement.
{"formula": "Ti3NiIr2In2Ga", "space_group": "Amm2", "property": "electric field gradients and quadrupole couplings", "method": {"name": "r²SCAN", "program": "our DFT code", "known_error": "These runs use's own PAW data, which differ from the ground state's."}, "notes": ["The gradients are for atoms at rest. Vzz is the tensor's principal value of largest size. A coupling is the size of eQVzz/h, for the isotope's tabulated quadrupole moment Q (Stone, IAEA, INDC(NDS)-0833, 2021). A site's number counts its element's sites in the structure's order.", "Spin–orbit coupling is left out, which can move the gradients at and beside Ir and In. In our tests it moved some heavy elements' by next to nothing, and Bi's in Bi₂Se₃ by over half."], "caution": "Some of these results are doubtful; see the notes after them.", "values": {"sites": {"Ti1": {"Vzz_1e21_V_per_m2": 5.71, "asymmetry": 0.23, "isotope": "49Ti", "quadrupole_coupling_size_MHz": 34.1, "highest_NQR_line_MHz": 7.27}, "Ti2": {"Vzz_1e21_V_per_m2": 2.48, "asymmetry": 0.45, "isotope": "49Ti", "quadrupole_coupling_size_MHz": 14.8, "highest_NQR_line_MHz": 3.11}, "Ni": {"Vzz_1e21_V_per_m2": 0.88, "asymmetry": 0.95, "isotope": "61Ni", "quadrupole_coupling_size_MHz": 3.45, "highest_NQR_line_MHz": 1.97}, "Ir": {"Vzz_1e21_V_per_m2": 22.2, "asymmetry": 0.38, "Vzz_axis": "along a", "isotope": "191Ir", "quadrupole_coupling_size_MHz": 438, "highest_NQR_line_MHz": 224}, "In": {"Vzz_1e21_V_per_m2": 8.46, "asymmetry": 0.33, "isotope": "115In", "quadrupole_coupling_size_MHz": 158, "highest_NQR_line_MHz": 26.1}, "Ga": {"Vzz_1e21_V_per_m2": 4.48, "asymmetry": 0.47, "isotope": "69Ga", "quadrupole_coupling_size_MHz": 18.5, "highest_NQR_line_MHz": 9.61}}}, "structure": {"cell": {"a": 3.057, "b": 12.639, "c": 7.386}, "sites": [["Ti", "2a", 0, 0, 0], ["Ti", "4d", 0, 0.1912, 0.389], ["Ni", "2a", 0, 0, 0.5569], ["Ir", "4e", 0.5, 0.1652, 0.0962], ["In", "4e", 0.5, 0.1304, 0.7256], ["Ga", "2b", 0.5, 0, 0.3132]], "relaxed_in": "r²SCAN", "starting_structure": "a calculated one from the Open Quantum Materials Database"}, "ground_state": {"method": "r²SCAN", "program": "our DFT code", "energy_above_hull_meV_per_atom": 16, "magnetic_order": "none"}, "notes_on_the_results": {"notes": ["By Löwdin's projections in our DFT code, Ir's d orbitals hold 8.00 electrons, and dxy + dx²−y² − (dxz + dyz)/2 − dz² is +0.10, with z along the axis of Vzz. These counts move charge from anions to cations, so they compare only between sites with like neighbours, and to about 0.03 electron. A positive imbalance makes Vzz more positive, but uneven p orbitals, which aren't counted, often outweigh it.", "The gradient at Ir is less sure than the known error says.", "The gradient at Ni is less sure than the known error says. In our repeats of gradients over 0.3 × 10²¹ V/m² that passed our other checks, our DFT code's and VASP's sizes differed by over a quarter at 17 of 48 sites of Ni, against 4% of the sites of most other elements.", "At Ti1, Ti2, Ni, In and Ga, a coarser mesh of k-points may change the gradient by up to a quarter, or by 0.04 × 10²¹ V/m² where it is small.", "Where the asymmetry is near 1, Vzz's sign and axis say little."]}, "run_times": {"this_property": ["Our DFT code, r²SCAN single point with electric field gradients (9 atoms, 2,880 k-points): 40 s on 16 vCPUs (Intel Xeon).", "Our DFT code, r²SCAN single point with electric field gradients on a coarser k-mesh as a check (9 atoms, 1,320 k-points): 53 s on 4 vCPUs (Intel Xeon).", "Our DFT code, r²SCAN single point (9 atoms, 624 k-points): 56 s on 4 vCPUs (AMD EPYC).", "Together these used 18 vCPU-minutes."]}}